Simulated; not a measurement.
{"formula": "MgTiO3", "space_group": "R-3", "property": "relaxed structure and ground state", "method": {"name": "B3LYP", "program": "dft", "in_general": "The crystal is relaxed with density functional theory in a plane-wave PAW code, using B3LYP, a hybrid functional that was fitted to molecules, with a fifth of exact exchange, with spin. DFT starts from a learned potential's guess (PET-MAD or PET-OMat) where that lies near the starting structure, and from the starting structure too where the guess goes far. A few collinear magnetic orders are tried wherever a moment survives, and the relaxation keeps the starting symmetry unless such an order lowers it. All this is at 0 K, for perfectly ordered crystals, without zero-point energy, spin–orbit coupling, a Hubbard U or long-range dispersion forces. Here r²SCAN relaxes each crystal first and searches its magnetic orders. B3LYP then relaxes it again on a coarser k-mesh, and its energy is corrected to the usual mesh by the change that r²SCAN shows between the two. In HSE06, where we tested it, that leaves an error of about 2 meV per atom in an insulator, and up to 20 in a metal. Where both functionals give a crystal no moments and a gap of over 0.15 eV, and r²SCAN shows that the coarser mesh displaces its structure, that is corrected in the same way."}, "values": {"volume_Å3_per_atom": 10.4, "density_g_per_cm3": 3.84, "band_gap_eV": 5.55, "least_direct_gap_eV": 5.57, "magnetic_order": "none"}, "structure": {"cell": {"a": 5.074, "c": 13.994}, "sites": [["Mg", "6c", 0, 0, 0.1452], ["Ti", "6c", 0, 0, 0.3562], ["O", "18f", 0.0162, 0.3714, 0.9203]], "relaxed_in": "B3LYP", "starting_structure": "a measured one from the Crystallography Open Database", "before_relaxation": {"space_group": "R-3", "cell": {"a": 5.054, "c": 13.898}, "sites": [["Mg", "6c", 0, 0, 0.1444], ["Ti", "6c", 0, 0, 0.355], ["O", "18f", 0.0174, 0.3726, 0.9203]]}}, "measured": ["Measured at an unlisted temperature: a = 5.054 Å and c = 13.898 Å (Yamanaka, American Mineralogist, 2005; COD 9003758). The relaxed volume is 1.5% larger. In the measured cell, the relaxed fractional coordinates put every atom within 0.02 Å of its measured place."], "notes_on_the_results": {"notes": ["Relaxed MgTiO₃: space group R-3, 10 atoms in the primitive cell, 10.40 Å³ per atom, 3.84 g/cm³", "Neighbours: Mg has 6 O (3 at 2.06 and 3 at 2.17 Å) [MgO₆ octahedron, angles 77 to 102°]. Ti has 6 O (3 at 1.86 and 3 at 2.12 Å) [TiO₆ octahedron, uneven bonds, angles 79 to 103°]. O has 2 Ti at 1.86 and 2.12 Å and 2 Mg at 2.06 and 2.17 Å. The shortest Mg–Ti distance is 2.95 Å, Mg–Mg 2.99 Å and Ti–Ti 3.00 Å.", "Formation energy: −3.283 eV per atom, from hcp Mg (space group P6_3/mmc), hcp Ti (space group P6_3/mmc) and O₂ molecules.", "Magnetism: no moments.", "r²SCAN had relaxed the crystal to 10.23 Å³ per atom.", "Band gap (B3LYP): 5.55 eV, indirect, from a point near k = (0.42, −0.4, 0.34) to a point near k = (0.15, 0.35, 0.42). At their nearest, the two edges' k-points lie 0.22 Å⁻¹ apart. The least direct gap is 5.57 eV, at a point near k = (0.02, 0.43, 0.32). On this structure r²SCAN's gap is 4.05 eV, and its least direct gap is 4.07 eV. Here k is in the reciprocal axes of the conventional cell."]}, "run_times": {"this_calculation": ["r²SCAN single point, 4 runs (10 atoms): from 2 s (3×3×3 k-mesh) to 23 s (98 k-points, spin-polarised) on 4 vCPUs (Intel Xeon), summing to 38 s.", "r²SCAN relaxation (10 atoms, 98 k-points, 6 steps): 11 s on 4 vCPUs (Intel Xeon).", "B3LYP relaxation (10 atoms, 3×3×3 k-mesh, 6 steps): 26 s on 16 vCPUs (Intel Xeon).", "r²SCAN single point with band energies, 3 runs (10 atoms, 98 k-points): from 4 s (bands at 52 k-points) to 7 s (bands at 92 k-points) on 4 vCPUs (Intel Xeon), summing to 15 s.", "B3LYP single point with band energies (10 atoms, 4×4×4 k-mesh, bands at 4 k-points): 15 s on 16 vCPUs (Intel Xeon).", "Together these used 15 vCPU-minutes."]}}